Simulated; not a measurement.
{"formula": "AgCdGaF6", "space_group": "P-31c", "property": "Bader charges", "method": {"name": "r²SCAN, with Bader's analysis of the density", "program": "our DFT code", "known_error": "In our tests on over 100 crystals, our DFT code's and VASP's mean charges of an element differed by 0.01 e in the median, and by about 0.3 e at most, in perchlorates, where our DFT code's match a calculation with all the electrons."}, "notes": ["A Bader charge is not an oxidation state: in a salt it's usually smaller, and in an alloy it also counts how the atoms share the space.", "Our own script averages the atoms' charges, and gives any maximum of the density on a bond between two like atoms of a non-metal or metalloid to those atoms.", "The remaining notes are on the crystal's structure and ground state.", "r²SCAN puts Cu's and Ag's filled d levels too high, so such a compound's gap is typically 1 to 2 eV too narrow, and can close."], "structure": {"cell": {"a": 5.596, "c": 9.547}, "sites": [["Ag", "2b", 0, 0, 0], ["Cd", "2c", "1/3", "2/3", 0.25], ["Ga", "2d", "2/3", "1/3", 0.25], ["F", "12i", 0.0449, 0.3918, 0.6391]], "relaxed_in": "r²SCAN", "starting_structure": "a calculated one from the Alexandria database"}, "values": {"mean_charges_e": {"Ag": 0.83, "Cd": 1.52, "Ga": 2.19, "F": -0.76}, "mean_basin_volumes_Å3": {"Ag": 20.5, "Cd": 15.2, "Ga": 6.5, "F": 14.5}}, "ground_state": {"method": "r²SCAN", "program": "our DFT code", "energy_above_hull_meV_per_atom": 39, "magnetic_order": "none"}, "run_times": {"this_property": ["Our DFT code, r²SCAN single point with Bader charges (18 atoms, 196 k-points): 24 s on 4 vCPUs (Intel Xeon)."]}}